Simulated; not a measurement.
{"formula": "CaSnO3", "space_group": "R-3", "property": "quasiparticle band gap", "method": {"name": "G₀W₀ from r²SCAN, without phonons or spin–orbit coupling, but for the values that name the coupling", "program": "dft", "known_error": "In our tests on 25 oxides such as SnO₂, CaO and LaAlO₃, G₀W₀ from r²SCAN missed 12 measured band gaps by 0.4 eV on average, either way, and lay 0.3 above 13 edges of absorption."}, "notes": ["For the gap with spin–orbit coupling, each band edge is moved as the coupling moves it in r²SCAN.", "Excitons absorb light below this gap: by some tens of meV in a covalent semiconductor, by up to several tenths of an eV in an oxide, and by 1 to 4 eV where molecular ions or separate groups, such as NO₂⁻ or VO₄³⁻, hold them.", "The DFT code gives the quasiparticle levels, and our own scripts extrapolate them in plane waves and k-points and interpolate them onto a denser mesh of k-points.", "Coordinates of k are in the reciprocal axes of the conventional cell.", "The remaining notes are on the crystal's structure and ground state.", "A real form can lie above another if it is made at high pressure or temperature. DFT can also misrank two forms, as r²SCAN puts rutile above anatase, and hcp Co above bcc."], "values": {"band_gap_eV": 5.47, "gap_type": "indirect", "valence_top_at": "near k = (0.1, 0.27, 0.59)", "conduction_bottom_at": "Γ", "least_direct_gap_eV": 5.76, "least_direct_gap_at": "Γ", "numerical_error_eV": 0.07, "quasiparticle_weight_at_valence_top": 0.77, "quasiparticle_weight_at_conduction_bottom": 0.84, "gap_between_the_same_states_in_r²SCAN_eV": 3.79, "gap_between_the_same_states_with_bare_exchange_eV": 12.9, "band_gap_with_spin_orbit_eV": 5.47, "least_direct_gap_with_spin_orbit_eV": 5.75}, "measured": ["Measured: band gap 4.4 eV (powder, optical absorption)."], "structure": {"cell": {"a": 5.502, "c": 15.3}, "sites": [["Ca", "6c", 0, 0, 0.1376], ["Sn", "6c", 0, 0, 0.3456], ["O", "18f", 0.0195, 0.3885, 0.924]], "relaxed_in": "r²SCAN", "starting_structure": "a measured one from the Crystallography Open Database"}, "ground_state": {"method": "r²SCAN", "program": "dft", "energy_above_hull_meV_per_atom": 13, "band_gap_eV": 3.79, "band_gap_with_spin_orbit_eV": 3.79, "magnetic_order": "none"}, "notes_on_the_results": {"notes": ["On 50 k-points, with the screening and the empty bands cut off at 100 eV, G₀W₀'s gap is an unconverged 5.13 eV. Extrapolating the mesh, from 16 and 50 points, changes that by −0.01 eV. Extrapolating the basis, by runs with harder PAW files and cutoffs of up to 260 eV on a coarser mesh, and by a remainder that is fitted to higher cutoffs in small cells, changes it by +0.36 eV. An edge lies between the mesh's points, where the correction is interpolated. The numerical error is about ±0.07 eV, mostly from the basis.", "Spin–orbit coupling changes r²SCAN's gap by under 0.02 eV.", "The remaining notes are on the crystal's structure and ground state.", "The crystal lies 13 meV per atom above another structure of this formula, a measured one (COD 9015404) in space group Pnma."]}, "run_times": {"this_property": ["G₀W₀@r²SCAN quasiparticle energies with their ground state, 6 runs (10 atoms): from 6 s (4 k-points, 346 bands, 100 eV screening cutoff) to 30 s (4 k-points, 1,323 bands, 260 eV screening cutoff) on 4 vCPUs (AMD EPYC), summing to 1.7 min.", "r²SCAN single point with band energies, 2 runs (10 atoms, 4×4×4 k-mesh): 6 s (bands at 3 k-points) and 9 s (bands at 8 k-points) on 4 vCPUs (AMD EPYC).", "r²SCAN+SOC single point with band energies (10 atoms, 4×4×4 k-mesh, with a search for the band edges over many further k-points): 7 s on 16 vCPUs (Intel Xeon).", "Together these used 9.8 vCPU-minutes."]}}